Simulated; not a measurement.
{"material": "amorphous Si₃₈Al₃₇Ca₂₅ oxide", "nominal_atomic_percent": {"Al": 14.42, "Ca": 9.75, "O": 61.01, "Si": 14.81}, "how_its_cells_were_made": "The learned potential PET-MAD-S 1.6 cooled 6 melts of about 100 atoms (starting temperature 4100 to 4300 K) at 90 to 94 K/ps, with its pressure corrected to DFT's, to 45% of their starting temperature, and then to 300 K in a few ps. VASP, in r²SCAN+rVV10 without spin, then relaxed each glass's atoms and volume at 0 K. Springs kept the hot anions from pairing. So fast a quench leaves more disorder than a real glass has, and the composition may really crystallise or unmix.", "cell": "Number 1 of 6. One cell's values scatter about the glass's.", "atoms_in_the_cell": {"Al": 14, "Ca": 10, "O": 61, "Si": 15}, "structure": {"method": "A learned potential's quench, last relaxed in r²SCAN+rVV10 by our DFT code.", "cubic_cell_side_angstrom": 10.887, "positions_angstrom": {"Al": [[1.31, 4.38, 10.1], [6.66, 10.25, 10.75], [9.01, 5.21, 9.81], [3.42, 4.68, 5.45], [7.74, 10.52, 5.63], [0.45, 6.01, 4.64], [10.47, 6.92, 0.28], [1.75, 1.51, 9.61], [6.26, 1.86, 1.33], [4.17, 8.22, 6.65], [4.03, 6.06, 8.43], [5.57, 3.89, 7.58], [10.38, 8.97, 6.48], [3.87, 6.96, 3.73]], "Ca": [[6.98, 5.44, 4.63], [10.41, 10.44, 0.81], [4.9, 0.82, 4.3], [10.59, 0.87, 6.87], [0.31, 3.91, 6.97], [2.29, 9.47, 4.41], [3.56, 5.86, 0.68], [7.09, 7.12, 1.4], [2.81, 0.69, 1.68], [1.39, 7.35, 8.9]], "O": [[0.41, 5.2, 3.12], [2.7, 9.37, 9.06], [2.66, 5.29, 9.46], [3.44, 1.54, 10.13], [5.6, 5.04, 8.98], [7.74, 4.08, 10.14], [4.87, 1.58, 2.27], [4.2, 4.81, 7.01], [5.84, 5.55, 0.68], [5.33, 3.21, 10.85], [1.75, 0.67, 8.04], [7.88, 6.9, 6.37], [10.82, 5.5, 10.05], [9.45, 10.13, 5.54], [7.0, 10.36, 4.02], [4.14, 7.3, 9.86], [9.07, 9.44, 2.68], [9.03, 1.1, 3.24], [5.47, 9.61, 9.53], [9.14, 5.24, 8.07], [5.55, 7.39, 7.44], [9.94, 5.42, 5.61], [1.46, 7.22, 0.57], [1.2, 9.51, 6.63], [6.05, 1.02, 10.54], [4.49, 5.44, 4.25], [7.43, 2.97, 2.02], [10.6, 7.81, 4.55], [5.28, 2.34, 8.3], [1.5, 4.15, 0.94], [4.63, 7.41, 2.2], [7.42, 0.34, 1.47], [7.23, 1.31, 5.81], [9.8, 9.82, 8.03], [2.56, 0.71, 4.19], [8.35, 3.36, 4.39], [6.85, 3.87, 6.37], [7.97, 7.95, 8.7], [8.78, 6.43, 0.18], [6.16, 9.13, 1.18], [0.86, 2.28, 5.59], [10.41, 7.38, 7.25], [2.15, 7.26, 3.2], [3.4, 2.97, 5.07], [1.0, 3.02, 9.08], [1.02, 0.83, 0.11], [3.73, 9.96, 6.75], [3.66, 9.34, 0.55], [8.21, 7.02, 3.4], [3.02, 7.19, 7.46], [8.35, 9.97, 10.3], [6.96, 9.41, 6.68], [4.08, 8.09, 4.96], [9.27, 2.63, 6.85], [10.36, 8.38, 10.11], [1.25, 9.53, 2.2], [10.5, 7.52, 2.04], [1.78, 5.33, 5.54], [10.05, 3.22, 2.14], [4.14, 9.92, 2.99], [1.62, 2.76, 3.07]], "Si": [[4.94, 1.96, 9.8], [0.67, 3.85, 2.32], [2.07, 2.19, 4.56], [4.67, 9.01, 1.82], [2.38, 10.15, 7.62], [6.24, 4.53, 10.43], [7.98, 2.74, 5.93], [9.11, 9.02, 9.24], [4.08, 8.91, 9.9], [9.32, 6.24, 6.86], [9.49, 7.96, 3.32], [8.73, 2.69, 2.92], [1.28, 7.95, 2.01], [7.04, 7.98, 7.35], [8.04, 10.73, 2.87]]}}, "density": {"method": "The volume that VASP's r²SCAN+rVV10 gave after the learned potential's quench.", "known_error": "It was 4% from the measured density (root mean square) in 45 oxide glasses and dense films.", "g_per_cm3": 2.8}, "thermal_conductivity": {"method": "Calculated by the harmonic theory of Allen and Feldman, in r²SCAN+rVV10 without spin, by our plane-wave PAW DFT code. That relaxed the cell's atoms again at its volume, to 0.003 eV/Å, and found its force constants by perturbation theory, at 500 eV and Γ. They were interpolated to 4×4×4 wavevectors, with the long-ranged forces of the Born charges. A mode's diffusivity sums its couplings to the others by the heat flux, and we gave that sum's delta function a Gaussian's standard deviation of 1.4 meV, which is four spacings of the lower half of the modes. The modes have Bose–Einstein statistics, and the structure is frozen at every temperature. Anharmonicity, the long free paths of sound waves, any electrons' heat and a film's interfaces are left out.", "known_error": "It usually reads low, and it failed its check on films. For about 55 bulk oxide glasses at room temperature, it gave a median 0.8 of the measured value, and 0.65 to 1.1 for eight in ten. About a quarter of those were measured as diffusivities, which we multiplied by our own heat capacities. For 19 oxide and nitride films the median was 0.8 too, but that range was 0.5 to 1.6, and it predicted the changes between one laboratory's films no better than assuming none. In–Zn and In–Ga–Zn oxides read 0.45 to 0.75, and no oxide of Hf or Zr could be checked. Other temperatures are nearly unchecked, and the cold values can be much lower still, as Si₃N₄'s was at 100 K.", "at_300_k_w_per_m_k": 0.981, "along_x_y_and_z_at_300_k_w_per_m_k": [0.966, 0.97, 1.01], "by_temperature_w_per_m_k": {"100 K": 0.471, "150 K": 0.672, "200 K": 0.811, "250 K": 0.909, "300 K": 0.981, "400 K": 1.07, "500 K": 1.13, "600 K": 1.16}}, "dielectric_response": {"method": "Perturbation theory in r²SCAN+rVV10 by our DFT code, on a shifted 2×2×2 mesh, with the ions' part from the harmonic modes at Γ. One soft mode can dominate that part in a cell.", "known_error": "These weren't themselves checked against measurements. In 356 oxide cells both constants were a median 2% above those of a method in VASP, whose static constant erred by about 25% against measured oxides. That one was 1.6 to 1.8 times too high for five of nine films with much La or Zr, and only 0.4 to 0.6 of the four highest measured constants, those of Nb₂O₅, SrTa₂O₆, LaLuO₃ and a bismuth borate.", "electronic_dielectric_constant": 2.62, "static_dielectric_constant": 7.47, "mean_born_charges_e": {"Al": 2.69, "Ca": 2.35, "O": -1.76, "Si": 3.09}}, "run_times": ["r²SCAN+rVV10 relaxation, perturbation theory with a field and Allen–Feldman sums in our DFT code (100 atoms): 420 s on 16 vCPUs (AMD EPYC)."]}